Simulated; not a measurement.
{"formula": "La4FeOS6", "space_group": "Cm", "property": "lattice thermal conductivity", "of": {"temperature_K": 300}, "method": {"name": "the phonons' Boltzmann equation with three-phonon, four-phonon and isotope scattering but none by spins, and wave-like tunnelling between branches, on forces from r²SCAN", "program": "The DFT code, phono3py 4.13 and FourPhonon 1.3, with our own scripts for the force constants", "known_error": "In our test of r²SCAN near 300 K on 44 crystals that are bonded in three dimensions, it lay typically 13% above single crystals' measured values and 50% above polycrystals', and one in ten was off by a factor of 2. None of those was a metal or a magnet, or held hydrogen."}, "notes": ["The crystal is taken as perfectly ordered, and any mixing of its elements on one kind of site, as in a solid solution, would usually lower the conductivity, and greatly if their masses differ widely.", "The conductivity is a mean over directions, for the perfect lattice as it is at 0 K, whether or not that survives to this temperature.", "The force constants were fitted to the forces in 70 randomly displaced supercells, with Born charges found by perturbation theory with PBEsol+U, on the crystal as relaxed in that, with a U of 3.5 eV on Fe.", "The forces are those of the antiferromagnetic state that was calculated, at 0 K. Heat that the spins carry is left out, and so is their scattering of phonons. That scattering would lower the lattice's part, above all where the spins are disordered. In our test at 300 K, MnF₂, MnO and MnTe, and NiO and Fe₂O₃ with a U, came out at 0.7 to 1.4 times their measured conductivities, but Cr₂O₃ at 3.4 times.", "The strongest bonds set the cubic forces' share, which says little of a loosely held atom.", "The carriers' medians are weighted by the heat that each mode carries, and that of the free path needn't be the product of the other two. These medians follow whichever modes still carry the heat, so more scattering can raise them.", "Branches are counted from the lowest at each wavevector.", "The phonons' mesh has 210 wavevectors, and a listed mode's share of the heat is that of all its equivalent wavevectors together. The modes nearest Γ also stand for the longer waves that the mesh misses, so their shares, and those of the lowest frequencies, depend on the mesh.", "Tunnelling between branches is in the conductivity, and is left out of the shares of the heat and of the medians.", "An element's sites are numbered in the order in which the structure lists them.", "The heat capacity and the diffusivity too are the vibrations' alone.", "Wavevectors q are in the reciprocal axes of the conventional cell.", "The remaining notes are on the crystal's structure and ground state.", "r²SCAN can choose the wrong magnetic order, or give one to a crystal that really has none."], "caution": "The crystal's structure or ground state is in some doubt; see the notes after the results.", "values": {"conductivity_W_per_m_K": 0.77, "conductivity_by_axis_W_per_m_K": {"a": 0.72, "b": 0.68, "c": 0.91}, "isotopically_pure_conductivity_W_per_m_K": 0.77, "conductivity_in_100_nm_grains_W_per_m_K": 0.66, "conductivity_by_axis_within_one_100_nm_grain_W_per_m_K": {"a": 0.62, "b": 0.62, "c": 0.73}, "frequency_below_which_heat_is_carried_in_100_nm_grains_cm-1": {"50%": 37, "90%": 141}, "percent_of_heat_by_the_lowest_three_branches_in_100_nm_grains": 53, "lattice_thermal_diffusivity_mm2_per_s": 0.46, "isochoric_heat_capacity_MJ_per_m3_K": 1.68, "heat_carriers": {"median_free_path_nm": 16, "median_speed_km_per_s": 1.9, "median_lifetime_ps": 8.5, "percent_of_heat_capacity_that_carries_half_the_heat": 0.33}, "frequency_below_which_heat_is_carried_cm-1": {"50%": 32, "90%": 134}, "percent_of_heat_by_frequency_cm-1": {"0 to 25": 30, "25 to 50": 39, "50 to 75": 9, "75 to 100": 7, "100 to 125": 5, "125 to 150": 4, "150 to 175": 1, "175 to 200": 1, "200 to 225": 1, "over 225": 4}, "percent_of_heat_by_branch": {"1": 16, "2": 25, "3": 21, "4": 6, "5": 3, "6": 2, "7 to 72": 28}, "modes_that_carry_the_most_heat": [{"branch": 3, "at": "q = (0, 0, 1/7)", "equivalent_wavevectors": 2, "frequency_cm-1": 32, "speed_km_per_s": 4.5, "lifetime_ps": 22, "percent_of_heat": 11.4}, {"branch": 3, "at": "q = (1/3, 0, 0)", "equivalent_wavevectors": 2, "frequency_cm-1": 30, "speed_km_per_s": 3.9, "lifetime_ps": 13, "percent_of_heat": 4.9}, {"branch": 1, "at": "q = (1/3, 0, 0)", "equivalent_wavevectors": 2, "frequency_cm-1": 14, "speed_km_per_s": 2.0, "lifetime_ps": 34, "percent_of_heat": 3.5}, {"branch": 2, "at": "q = (0, 1/5, 1/7)", "equivalent_wavevectors": 4, "frequency_cm-1": 24, "speed_km_per_s": 2.1, "lifetime_ps": 16, "percent_of_heat": 3.2}, {"branch": 2, "at": "q = (0, 0, 1/7)", "equivalent_wavevectors": 2, "frequency_cm-1": 14, "speed_km_per_s": 1.9, "lifetime_ps": 33, "percent_of_heat": 3.2}, {"branch": 2, "at": "q = (0, 1/5, 0)", "equivalent_wavevectors": 2, "frequency_cm-1": 16, "speed_km_per_s": 2.2, "lifetime_ps": 19, "percent_of_heat": 2.5}, {"branch": 2, "at": "q = (1/3, 1/5, 1/7)", "equivalent_wavevectors": 4, "frequency_cm-1": 29, "speed_km_per_s": 2.1, "lifetime_ps": 14, "percent_of_heat": 2.5}, {"branch": 1, "at": "q = (0, 1/5, 1/7)", "equivalent_wavevectors": 4, "frequency_cm-1": 21, "speed_km_per_s": 2.0, "lifetime_ps": 12, "percent_of_heat": 2.3}], "heat_capacity_weighted_anharmonic_linewidth_percent_of_frequency": 3.2, "cubic_forces_at_classical_thermal_displacements_percent_of_harmonic": 18, "four_phonon_percent_of_heat_carrying_phonons_scattering": 15, "tunnelling_percent_of_conductivity": 33}, "structure": {"cell": {"a": 16.492, "b": 9.458, "c": 7.016, "beta": 90.97}, "sites": [["La", "2a", 0, 0, 0], ["La", "2a", 0.1359, 0, 0.4695], ["La", "2a", 0.4616, 0, 0.9712], ["La", "2a", 0.6015, 0, 0.508], ["La", "4b", 0.2023, 0.2023, 0.0076], ["La", "4b", 0.3981, 0.2065, 0.5015], ["Fe", "2a", 0.794, 0, 0.2686], ["Fe", "2a", 0.799, 0, 0.9167], ["O", "2a", 0.1337, 0, 0.1265], ["O", "2a", 0.466, 0, 0.6257], ["S", "2a", 0.2701, 0, 0.7287], ["S", "2a", 0.329, 0, 0.2287], ["S", "2a", 0.6667, 0, 0.9134], ["S", "2a", 0.9238, 0, 0.3778], ["S", "4b", 0.0322, 0.298, 0.2272], ["S", "4b", 0.0666, 0.2015, 0.7233], ["S", "4b", 0.2332, 0.3055, 0.3955], ["S", "4b", 0.3675, 0.3001, 0.896]], "relaxed_in": "r²SCAN", "starting_structure": "a guess, made by putting other elements into another crystal's structure, and relaxing or resizing it with learned potentials"}, "ground_state": {"method": "r²SCAN", "program": "dft", "energy_above_hull_meV_per_atom": 26, "magnetic_order": "antiferromagnetic"}, "notes_on_the_results": {"notes": ["The conductivity would be 15% higher without four-phonon scattering, and unchanged in the relaxation-time approximation.", "Our own correction for the longest sound waves, which phono3py's mesh samples poorly, gives 14% of the conductivity.", "The grains' walls are taken to scatter every phonon. The conductivity in grains includes 0.26 W/(m K) of tunnelling, which was calculated again with the walls' scattering added to the modes' widths. The values by axis within one grain include tunnelling.", "Tunnelling isn't calculated again for the mean values without four-phonon scattering and with one isotope of each element, but is held at 0.25 W/(m K).", "By the fitted force constants, the lowest optical mode at Γ is 36 cm⁻¹, moving the atoms mostly along a, with 85% of its kinetic energy on La (44% on La2 and 35% on La3) and 14% on S; and the lowest mode of the waves that double the cell, at q = (1/2, 1/2, 0), is 29 cm⁻¹, with 79% of its kinetic energy on La (45% on La2 and 10% on La3) and 19% on S. Under 40 cm⁻¹ the fit can be off by tens of cm⁻¹, and can hide a weak instability. A mode can be low because its atoms are heavy, so these shares needn't show which atom is held most loosely.", "A separate calculation of its harmonic spectrum, by frozen waves, found no imaginary mode at its own wavevectors.", "The remaining notes are on the crystal's structure and ground state.", "The crystal's relaxation began in space group P3m1 with 24 atoms in the primitive cell, and didn't keep that symmetry.", "Without a U, the gap in r²SCAN of a compound with moments on an open d shell can be several times too narrow."]}, "run_times": {"this_property": ["Drawing of randomly displaced supercells: 6 s on 4 vCPUs (AMD EPYC).", "r²SCAN single point, 44 runs (spin-polarised): from 3.4 min (144 atoms, 6 k-points) to 19 min (192 atoms, 2×2×2 k-mesh) on 16 vCPUs (AMD EPYC), summing to 6.4 h.", "r²SCAN single point, 30 runs (spin-polarised): from 6.2 min (240 atoms, 2×2×2 k-mesh) to 31 min (240 atoms, 18 k-points) on 32 vCPUs, summing to 5.7 h.", "PBEsol+U single point, 3 runs (48 atoms, spin-polarised): from 33 s (16 k-points) to 3.6 min (45 k-points) on 16 vCPUs (AMD EPYC), summing to 4.7 min.", "PBEsol+U search for the lowest filling of the orbitals (48 atoms, 3 k-points, spin-polarised, light settings): 5.0 min on 4 vCPUs (AMD EPYC).", "PBEsol+U relaxation (48 atoms, 16 k-points, spin-polarised, 15 steps): 2.8 min on 16 vCPUs (AMD EPYC).", "PBEsol+U single point with band energies, 3 runs (48 atoms, 45 k-points, spin-polarised): from 2.6 min (bands at 15 k-points) to 4.4 min (bands at 60 k-points) on 16 vCPUs (AMD EPYC), summing to 11 min.", "PBEsol+U DFPT permittivity and Born charges with their ground state (48 atoms, 18 k-points, spin-polarised): 58 min on 32 vCPUs (AMD EPYC).", "phono3py and FourPhonon, phonon Boltzmann transport with three-phonon scattering and randomly sampled four-phonon processes, after a fit of force constants to given forces (24 atoms, 210 three-phonon q-points): 20 min on 16 vCPUs (AMD EPYC).", "Together these used 328 vCPU-hours."]}}